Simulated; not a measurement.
{"material": "amorphous Sb₃₈Ge₂₀Te₂₃Se₁₉", "nominal_atomic_percent": {"Ge": 20.0, "Sb": 38.0, "Se": 19.0, "Te": 23.0}, "how_its_cells_were_made": "A learned potential (a NEP) cooled 6 melts of about 100 atoms (starting temperature 1200 K) at 0.7 to 2.1 K/ps, under 0.3 GPa, and another, PET-MAD, annealed them. VASP, in r²SCAN+rVV10 without spin, then relaxed each glass's atoms and volume at 0 K. The melts were cooled under a load, which was chosen to bring six trial glasses near their measured densities. So fast a quench leaves more disorder than a real glass has, and the composition may really crystallise or unmix.", "cell": "Number 4 of 6. One cell's values scatter about the glass's.", "atoms_in_the_cell": {"Ge": 20, "Sb": 38, "Se": 19, "Te": 23}, "structure": {"method": "A learned potential's quench, last relaxed in r²SCAN+rVV10 by our DFT code.", "cubic_cell_side_angstrom": 14.591, "positions_angstrom": {"Ge": [[10.26, 2.04, 5.67], [14.28, 2.49, 0.56], [10.99, 1.03, 11.45], [6.87, 9.79, 2.37], [12.98, 10.99, 4.22], [5.04, 2.21, 11.06], [9.77, 0.67, 3.61], [6.3, 13.72, 1.55], [14.22, 6.97, 3.78], [7.3, 13.83, 9.38], [7.22, 8.22, 6.71], [4.11, 10.16, 7.95], [9.39, 7.01, 6.95], [11.4, 4.05, 4.72], [11.05, 0.89, 7.77], [1.79, 7.56, 7.11], [9.35, 5.33, 5.17], [10.85, 1.68, 0.41], [7.21, 1.26, 0.3], [10.13, 7.67, 12.09]], "Sb": [[12.66, 6.56, 14.47], [5.07, 6.56, 0.92], [7.07, 3.63, 12.18], [12.59, 12.06, 9.87], [14.43, 6.82, 12.25], [3.49, 2.81, 7.63], [14.38, 5.12, 1.66], [8.76, 7.69, 1.58], [4.75, 12.58, 8.9], [6.66, 7.52, 13.26], [2.77, 12.4, 0.04], [0.5, 11.85, 7.76], [11.23, 7.73, 3.16], [2.16, 13.94, 9.11], [4.61, 11.79, 11.73], [8.64, 5.64, 9.14], [5.02, 13.82, 5.99], [9.78, 12.54, 0.86], [5.67, 8.19, 8.92], [12.74, 9.22, 1.02], [2.26, 9.14, 14.2], [10.16, 12.03, 11.56], [9.17, 0.02, 13.34], [2.35, 0.24, 13.08], [10.95, 9.22, 7.14], [10.93, 12.8, 7.61], [9.07, 5.91, 13.89], [0.68, 3.85, 5.92], [13.48, 0.15, 10.7], [11.27, 3.54, 12.43], [11.3, 4.53, 9.65], [4.83, 1.28, 3.89], [8.3, 13.06, 3.28], [2.08, 0.58, 3.08], [2.69, 5.99, 10.39], [7.55, 5.59, 3.19], [5.78, 11.3, 4.6], [3.47, 9.75, 5.38]], "Se": [[4.08, 13.02, 2.36], [8.85, 2.29, 2.01], [7.38, 10.63, 6.59], [6.02, 3.37, 14.54], [5.04, 0.26, 12.46], [10.27, 9.85, 13.08], [4.66, 3.38, 5.36], [12.98, 5.13, 6.14], [5.76, 5.74, 11.55], [9.59, 1.65, 9.54], [5.63, 1.77, 8.78], [4.59, 9.0, 1.73], [2.05, 12.34, 11.72], [8.37, 3.39, 6.28], [4.01, 6.3, 8.07], [8.36, 11.5, 9.78], [0.35, 12.47, 1.03], [8.63, 8.02, 10.27], [2.32, 0.66, 6.78]], "Te": [[2.48, 2.28, 0.8], [10.27, 10.18, 4.54], [13.42, 1.76, 8.35], [0.42, 5.78, 8.72], [13.9, 14.14, 13.88], [1.83, 9.74, 9.19], [7.74, 14.17, 6.69], [1.76, 11.97, 5.17], [0.62, 9.07, 2.39], [2.46, 6.22, 14.29], [2.59, 3.15, 11.02], [5.84, 7.16, 4.8], [14.46, 9.62, 12.67], [4.01, 8.99, 11.86], [7.04, 11.51, 0.16], [14.08, 3.39, 12.45], [14.35, 2.24, 3.82], [11.87, 14.5, 2.21], [11.61, 4.48, 2.17], [13.61, 9.06, 6.15], [2.02, 6.0, 4.59], [12.19, 7.17, 10.43], [12.9, 13.31, 5.68]]}}, "density": {"method": "The volume that VASP's r²SCAN+rVV10 gave after the learned potential's quench.", "known_error": "It was about 4% under the measured density in 32 chalcogenide glasses and films.", "g_per_cm3": 5.62}, "thermal_conductivity": {"method": "Calculated by the harmonic theory of Allen and Feldman, in r²SCAN+rVV10 without spin, by our plane-wave PAW DFT code. That relaxed the cell's atoms again at its volume, to 0.003 eV/Å, and found its force constants by perturbation theory, at 300 eV and Γ. They were interpolated to 4×4×4 wavevectors. The long-ranged forces of the Born charges are left out in this cell, where the filled and empty levels at that k-point, which may be a defect's, lie within 0.5 eV, and the levels there are smeared by 0.05 eV. A mode's diffusivity sums its couplings to the others by the heat flux, and we gave that sum's delta function a Gaussian's standard deviation of 0.31 meV, which is four spacings of the lower half of the modes. The modes have Bose–Einstein statistics, and the structure is frozen at every temperature. Anharmonicity, the long free paths of sound waves, any electrons' heat and a film's interfaces are left out.", "known_error": "It usually reads low, and it failed its check on changes. For about 35 chalcogenide glasses and films at room temperature, it gave a median of about 0.75 of the measured value, and 0.6 to 1.15 for eight in ten. Most bulk selenides read about 0.7, as did Ge₂Sb₂Te₅, the best-measured film, while one laboratory's films and two Te-rich glasses mostly read high. It followed the changes among bulk Ge–Ga–Se glasses, but among like tellurides it did worse than assuming none. Other temperatures are unchecked, and many such glasses soften or crystallise below 600 K.", "at_300_k_w_per_m_k": 0.157, "along_x_y_and_z_at_300_k_w_per_m_k": [0.149, 0.157, 0.165], "by_temperature_w_per_m_k": {"100 K": 0.146, "150 K": 0.152, "200 K": 0.155, "250 K": 0.156, "300 K": 0.157, "400 K": 0.158, "500 K": 0.158, "600 K": 0.158}}, "notes_on_the_results": {"remarks": ["1 of the 6 melts showed Bragg peaks at first, and ended amorphous only when cooled again, faster."]}, "run_times": ["r²SCAN+rVV10 relaxation, perturbation theory and Allen–Feldman sums in our DFT code (100 atoms): 981 s on 16 vCPUs (AMD EPYC)."]}